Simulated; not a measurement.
{"formula": "Mg2Ni6B", "space_group": "Fm-3m", "property": "magnetic ground state among collinear orders", "method": {"name": "r²SCAN", "program": "dft", "known_error": "On metals of V to Ni other than oxides and halides in our tests, it told rightly whether a magnet has a net moment or is an antiferromagnet in 82 of 96, made strong magnets' net moments 14% too large on average, and gave moments to 13 of 22 that have no magnetic order. Its competing phases and elements may have used any of our builds. Put on one zero, their energies agreed within 0.13 meV per atom in nine of ten, but about one magnetic run in fifty ended in another state."}, "notes": ["The moments are spins alone, and a site's is that within a sphere whose radius is about 0.4 of its atom's shortest bond.", "Moments that are too large can reverse the polarisation's sign, as they do in iron.", "In our tests r²SCAN made most magnetic metals' net moments too large, a few by over half. A weak moment can be several times too large, and even a large one may not be real."], "caution": "Some of these results are doubtful; see the notes after them.", "structure": {"cell": {"a": 7.384}, "sites": [["Mg", "8c", 0.25, 0.25, 0.25], ["Ni", "24e", 0.2618, 0, 0], ["B", "4a", 0, 0, 0]], "relaxed_in": "r²SCAN", "starting_structure": "a calculated one from the Alexandria database"}, "values": {"magnetic_order": "ferromagnetic", "kind_of_order_is_decided_in_this_method": false, "net_moment_μB_per_formula_unit": 0.57, "magnetisation_T": 0.066, "site_moments_μB": {"Ni": 0.12}, "spin_polarisation_at_fermi_level_percent": -77, "list_of_orders": [{"order": "parallel spins", "energy_meV_per_magnetic_atom": 0}, {"order": "no moments", "energy_meV_per_magnetic_atom": 1.5}]}, "ground_state": {"method": "r²SCAN", "program": "dft", "energy_above_hull_meV_per_atom": 8}, "notes_on_the_results": {"notes": ["By their coarse meshes of k-points, the list's energies can be several meV off.", "The polarisation is averaged over about 0.1 eV, and is negative since it favours the minority spin.", "The magnetic order is undecided, since the lowest states are too close to rank with confidence. One of them has no moments, and the values are for another. DFT often gives a metal weak moments that the real one lacks, so this one's may not be real.", "No state is clearly lower than this one, of those found from seven collinear starts. The list's distances and energies, per Ni, are from rougher runs with fewer k-points, on the structure relaxed from parallel spins. With the full k-points, and relaxed only where that promised a gain, the best other state lies 2.3 meV per Ni higher. One rougher run, whose opposed spins are slight within the atomic spheres, ended 0.7 meV per Ni above parallel spins, and isn't counted among the other states."]}}